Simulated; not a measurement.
{"formula": "W2Co3Rh3", "space_group": "Pm", "property": "Bader charges", "method": {"name": "r²SCAN, with Bader's analysis of the density", "program": "our DFT code", "known_error": "In our tests on over 100 crystals, our DFT code's and VASP's mean charges of an element differed by 0.01 e in the median, and by about 0.3 e at most, in perchlorates, where our DFT code's match a calculation with all the electrons."}, "notes": ["Sites are numbered by element in the order of the structure's list, and are given only where an element's atoms differ by 0.05 e or more.", "A Bader charge is not an oxidation state: in a salt it's usually smaller, and in an alloy it also counts how the atoms share the space.", "Our own script averages the atoms' charges, and gives any maximum of the density on a bond between two like atoms of a non-metal or metalloid to those atoms.", "Electrons between the atoms, as in an electride, count as an atom's unless the density has a maximum there.", "The values leave out spin–orbit coupling.", "The remaining notes are on the crystal's structure and ground state.", "r²SCAN puts the magnetic metals Cr, Fe and Co too low in energy beside many of their compounds, so one that has been made can seem unstable, most of all where that element is among its competing phases.", "r²SCAN can give a metal moments that are too large, or that the real one lacks, and can choose the wrong order."], "values": {"mean_charges_e": {"W": 0.93, "Co": -0.01, "Rh": -0.61}, "charges_of_unlike_sites_e": {"Co1": -0.05, "Co2": 0.03, "Co3": -0.01, "Rh1": -0.64, "Rh2": -0.56, "Rh3": -0.63}, "mean_basin_volumes_Å3": {"W": 13.4, "Co": 10.8, "Rh": 14.9}}, "structure": {"cell": {"a": 5.295, "b": 4.259, "c": 5.289, "beta": 119.48}, "sites": [["W", "1a", 0, 0, 0], ["W", "1b", 0.3368, 0.5, 0.6785], ["Co", "1a", 0.0114, 0, 0.5229], ["Co", "1a", 0.5028, 0, 0.0097], ["Co", "1b", 0.8477, 0.5, 0.6723], ["Rh", "1a", 0.5146, 0, 0.5151], ["Rh", "1b", 0.3395, 0.5, 0.1656], ["Rh", "1b", 0.8374, 0.5, 0.1779]], "relaxed_in": "r²SCAN", "starting_structure": "a calculated one from the Open Quantum Materials Database"}, "ground_state": {"method": "r²SCAN", "program": "our DFT code", "energy_above_hull_meV_per_atom": 63, "magnetic_order": "antiferromagnetic"}, "run_times": {"this_property": ["Our DFT code, r²SCAN single point with Bader charges (16 atoms, 420 k-points, spin-polarised): 1.8 min on 16 vCPUs (AMD EPYC)."]}}